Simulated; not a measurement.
{"formula": "Mg4Rh2SnSi", "space_group": "P-6m2", "property": "plasma frequency and Fermi velocity", "method": {"name": "r²SCAN", "program": "The DFT code and BoltzTraP2 26.3.1", "known_error": "In our tests on 28 metals, its plasma frequencies missed the measured ones by 13% in the median and were mostly too high, most of all in the magnets Fe and FeSn, at 1.7 and 2.6 times the measured."}, "notes": ["BoltzTraP2 interpolated the bands from 288 irreducible k-points. The sums over the Fermi surface are at 300 K, without spin–orbit coupling. The plasma frequency is Drude's, unscreened. All electrons are taken to have one mean free path λ, which isn't calculated. Correlations that make electrons heavier are left out."], "values": {"plasma_frequency_eV": 5.08, "rms_fermi_velocity_1e5_m_per_s": 8.33, "resistivity_times_mean_free_path_1e-16_ohm_m2": 17.1, "lowest_plasma_frequency_eV": 1.63, "highest_plasma_frequency_eV": 6.12, "resistivity_times_mean_free_path_along_best_axis_1e-16_ohm_m2": 12.2, "resistivity_times_mean_free_path_along_worst_axis_1e-16_ohm_m2": 91.0}, "structure": {"cell": {"a": 4.362, "c": 8.75}, "sites": [["Mg", "2g", 0, 0, 0.3378], ["Mg", "2h", "1/3", "2/3", 0.1773], ["Rh", "1a", 0, 0, 0], ["Rh", "1d", "1/3", "2/3", 0.5], ["Sn", "1e", "2/3", "1/3", 0], ["Si", "1f", "2/3", "1/3", 0.5]], "relaxed_in": "r²SCAN", "starting_structure": "a calculated one from the Open Quantum Materials Database"}, "ground_state": {"method": "r²SCAN", "program": "dft", "energy_above_hull_meV_per_atom": 59, "magnetic_order": "none"}, "notes_on_the_results": {"notes": ["The plasma frequency is 6.12 eV in the ab plane and 1.63 along c, with a root mean square of 5.08. On their own k-mesh, these sums have 0.26 states per eV and atom at the Fermi level.", "The resistivity times λ is 12.2 × 10⁻¹⁶ Ω m² in the ab plane and 91.0 along c, with a harmonic mean of 17.1."]}, "run_times": {"this_property": ["r²SCAN single point with band energies, 2 runs (8 atoms, 405 k-points): 13 s (bands at 64 k-points) and 19 s (bands at 135 k-points) on 4 vCPUs (AMD EPYC).", "r²SCAN single point with band energies, 3 runs (8 atoms, 405 k-points): from 9 s (bands at 288 k-points) to 15 s (bands at 320 k-points) on 16 vCPUs (AMD EPYC), summing to 39 s.", "BoltzTraP2, band interpolation and Boltzmann transport, 3 runs (8 atoms, 5 bands): from 13 s (64 irreducible k-points) to 15 s (288 irreducible k-points) on 4 vCPUs (Intel Xeon), summing to 43 s.", "Together these used 15 vCPU-minutes."]}}